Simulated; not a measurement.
{"formula": "BaIr4Si4", "space_group": "I4/m", "property": "orbital make-up of the electronic states", "method": {"name": "r²SCAN, with Löwdin's projections of the states", "program": "our DFT code", "known_error": "In our tests on 61 crystals, our DFT code and VASP agreed within 0.05 eV on a centre and 1 point on a share nine times in ten, but another choice of orbitals often changes a share by 10 to 60% of itself, and typically moves a centre by 0.1 eV, or by 0.3 for an early metal's d and 0.7 for a metal's p."}, "notes": ["Our DFT code projects the states on free atoms' orbitals, made orthogonal by Löwdin's method, and our own script averages over energy, so counts and shares are approximate.", "A shell's centre is the mean energy of the middle 80% of its filled states, over all its element's atoms, and its marks are the means around their 10% and 90% points. Its count includes its share of the bonds, so a formally empty shell has one too.", "Energies are from the Fermi level, and states are counted down to −12 eV, or −17 for Ba 5p and Si 3p. A shell may have gaps between its marks, so its centre is a mean and needn't be a level. Weight in a distant band can pull a mark far out, and the centre too.", "Densities of states are of both spins, and are converged to about 5%, except beside narrow peaks and in dips. Those at the Fermi level are averaged over about 0.1 eV, so beside a steep edge they take in its tail.", "The rest of the states lies in shells that aren't named, such as most elements' outer s, or in no orbital, as between the atoms. Most metals' empty p shells aren't projected on, so their neighbours' counts and shares take in part of that weight.", "The empty d shell of Ba is projected on for the shares, and not for the counts.", "The d shell of Ba is wide enough to take in part of the neighbours' states, so its weight at the Fermi level can be too high.", "These states are calculated without spin–orbit coupling, which would split Ba 5p and Ir 5d."], "structure": {"cell": {"a": 8.825, "c": 4.076}, "sites": [["Ba", "2a", 0, 0, 0], ["Ir", "8h", 0.148, 0.4138, 0], ["Si", "8h", 0.2228, 0.6676, 0]], "relaxed_in": "r²SCAN", "starting_structure": "a calculated one from the Alexandria database"}, "values": {"filled_shells": {"Ba 5p": {"electrons_per_atom": 6.0, "centre_eV": -13.81, "lower_mark_eV": -14.1, "upper_mark_eV": -12.5}, "Ir 5d": {"electrons_per_atom": 8.1, "centre_eV": -3.66, "lower_mark_eV": -6.5, "upper_mark_eV": -1.6}, "Si 3p": {"electrons_per_atom": 2.9, "centre_eV": -4.74, "lower_mark_eV": -8.8, "upper_mark_eV": -1.4}}, "states_at_the_fermi_level_per_eV_per_atom": 0.37, "mean_states_per_eV_per_atom_in_ranges_from_the_fermi_level": {"−1.5 to 0 eV": 0.39, "−0.3 to 0 eV": 0.24, "0 to 0.3 eV": 0.29, "0 to 1.5 eV": 0.32}, "shares_at_the_fermi_level_percent": {"Ir 5d": 59, "Si 3p": 21, "Ba 5d": 10, "the rest": 11}, "states_at_the_fermi_level_per_eV_per_atom_of_its_element": {"Ba 5d": 0.33, "Ir 5d": 0.49, "Si 3p": 0.17}}, "ground_state": {"method": "r²SCAN", "program": "our DFT code", "energy_above_hull_meV_per_atom": 30, "magnetic_order": "none"}, "notes_on_the_results": {"notes": ["Within 1.5 eV of the Fermi level the density of states, per eV and atom and averaged over about 0.1 eV, is highest (0.72) at −1.30 eV. It stays above half of that from −1.48 to −0.63 eV. Within 1.5 eV of the Fermi level it is lowest (0.16) at +0.45 eV."]}, "run_times": {"this_property": ["Our DFT code, r²SCAN single point with density of states, 2 runs (9 atoms, 10×10×10 k-mesh, 18×18×18 k-mesh for the density of states): 38 to 41 s each on 16 vCPUs (AMD EPYC).", "Of these, the runs added for the analysis of the shells (methods run: r²SCAN) used 11 vCPU-minutes.", "Of these, the runs added for the analysis of the Fermi level (methods run: r²SCAN) used 10 vCPU-minutes.", "A calculation may also rest on runs that weren't added for it."]}}